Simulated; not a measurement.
{"formula": "LaU2O7", "space_group": "P2_1/m", "property": "magnetic ground state among collinear orders", "method": {"name": "r²SCAN+U (U = 1 eV on uranium)", "program": "our DFT code", "known_error": "On oxides and halides of Ce and uranium we have tested it on only two measured magnets, which are too few to give its error."}, "notes": ["The moments are spins alone, and a site's is that within a sphere whose radius is about 0.4 of its atom's shortest bond.", "A label such as U1 counts that element's sites, in the structure's order.", "The values with spin–orbit coupling rest on a further run, with no atom moved and the spins started along c. All the others leave it out. A small change in an actinide's spin doesn't show that the coupling matters little.", "The moments on uranium are the spins alone, without the orbital moment, which opposes the spin and is usually as large or larger. The real moments on uranium, and their order, may be quite different, or they may vanish.", "In our tests on UO₂, CeO₂ and CeF₃, the gap in r²SCAN+U was about 1 to 3 eV too narrow (against the measured gaps in Chen and Kaltsoyannis, J. Phys. Chem. C 126, 11426, 2022; Lukens et al., Chemical Science, 2023; and Itoh et al., Journal of Luminescence, 2009).", "With spin–orbit coupling a gap in r²SCAN+U is usually too narrow, so it needn't be nearer the real one than the gap without.", "With a U, an order of the f orbitals can distort a crystal far more than it really does."], "caution": "Some of these results are doubtful; see the notes after them.", "values": {"magnetic_order": "ferromagnetic", "net_moment_μB_per_formula_unit": 1.0, "magnetisation_T": 0.086, "site_moments_μB": {"U1": 0.03, "U2": 0.87, "O1": -0.04}, "with_spin_orbit": {"sizes_of_spin_moments_μB": {"U": {"from": 0.03, "to": 0.79}}, "net_spin_moment_μB_per_formula_unit": 0.92}, "without_it_on_the_same_k_points": {"sizes_of_spin_moments_μB": {"U": {"from": 0.03, "to": 0.87}}, "net_spin_moment_μB_per_formula_unit": 1.0}}, "structure": {"cell": {"a": 6.836, "b": 3.816, "c": 10.65, "beta": 101.46}, "sites": [["La", "2e", 0.2486, 0.25, 0.0002], ["U", "2e", 0.6788, 0.25, 0.3015], ["U", "2e", 0.8196, 0.25, 0.6968], ["O", "2e", 0.0204, 0.25, 0.3334], ["O", "2e", 0.1837, 0.25, 0.7613], ["O", "2e", 0.334, 0.25, 0.2451], ["O", "2e", 0.4641, 0.25, 0.6553], ["O", "2e", 0.6089, 0.25, 0.0982], ["O", "2e", 0.7549, 0.25, 0.4938], ["O", "2e", 0.8881, 0.25, 0.9039]], "relaxed_in": "r²SCAN+U (U = 1 eV on uranium)", "starting_structure": "a calculated one from the Alexandria database"}, "ground_state": {"method": "r²SCAN+U", "program": "our DFT code", "energy_above_hull_meV_per_atom": 49}, "repeats": [{"of": "relaxation and ground state", "report": ["VASP relaxed LaU₂O₇ again in r²SCAN+U, from our DFT code's structure and magnetic order, with VASP's own PAW files. Our DFT code's values are in brackets.", "It has space group P2_1/m, with a = 6.825 Å (6.836 Å), b = 3.824 Å (3.816 Å), c = 10.663 Å (10.650 Å), β = 101.51° (101.46°), and no atom shifted by more than 0.008 Å within the cell.", "Formation energy: −3.481 eV per atom (−3.477).", "Volume: 13.63 Å³ per atom (13.61).", "Gap: 0.90 eV (0.88).", "Net moment: 1.00 μB per formula unit (1.00).", "Largest site moment: 0.89 μB (0.87).", "VASP's U acts within its atomic spheres, on other orbitals than our DFT code's, so the codes differ more than they would without a U. VASP's fitted energies for U and O were matched to our DFT code's results, so the formation energies agree partly by construction.", "The repeat ended in the magnetic order that it was started in.", "VASP can't search for the lowest filling of the f orbitals, so it was started from the one that our DFT code found, and kept that. Started from free atoms instead, it finds another filling, with a gap of about 0.8 eV, 16 meV per atom higher."], "run_times": {"this_calculation": ["The learned potential PET-OMat, finite-difference Hessian to precondition DFT's relaxation (20 atoms): 14 s on 4 vCPUs (AMD EPYC).", "VASP, r²SCAN+U relaxation (20 atoms, 150 k-points, spin-polarised, 3 steps): 38 min on 32 vCPUs (AMD EPYC).", "VASP, r²SCAN+U single point (20 atoms, 150 k-points, spin-polarised): 3.7 h on 16 vCPUs (AMD EPYC).", "VASP, r²SCAN+U single point with band energies (20 atoms, 150 k-points, bands at 180 k-points, spin-polarised): 51 min on 32 vCPUs (AMD EPYC).", "Together these used 107 vCPU-hours."]}}], "notes_on_the_results": {"notes": ["By their coarse meshes of k-points, the list's energies can be several meV off.", "The crystal's relaxation began in space group R-3m with 10 atoms in the primitive cell, and didn't keep that symmetry.", "This is the lowest state found from 11 collinear starts. The list's distances and energies, per magnetic atom, are from rougher runs with fewer k-points, on the structure relaxed from parallel spins. With the two compared states relaxed and with the full k-points, the best other state (spins opposed in all of the pairs at 3.83 Å) lies 39 meV per magnetic atom higher. The list leaves out further states, from +1.7 up. In the list, the states at −3.9, −3.8, −1.2 and 0 are metals. The atoms that count as magnetic here are half of the U.", "The electrons with a U may settle in several states, and this is the lowest that a search found in this cell. The orbitals with a U have less symmetry than the starting structure, and the atoms were free to follow. A run that starts from free atoms' orbitals, with high parallel spins, ends instead in a metal. That lies 21 meV per atom above the lowest state that a search of the orbitals finds, with both on a starting guess that a learned potential had relaxed and DFT hadn't."]}}